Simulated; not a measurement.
{"formula": "Sr3LaMnCrO8", "space_group": "Amm2", "property": "magnetocrystalline anisotropy and orbital moments", "method": {"name": "r²SCAN with spin–orbit coupling, in the projected form, by second variation", "program": "dft", "known_error": "On insulators with first-row d³ or high-spin d⁵ ions in our tests, it missed the measured anisotropy by up to 0.35 meV per magnetic atom. On eight of those in the DFT code, second variation missed by up to 0.13 meV, which was half of that crystal's measured value, and gave the wrong sign for one with a tiny anisotropy. r²SCAN has no unique form for spins that can tilt. On 60 random magnets with small cells, in the DFT code but with older PAW data and coarser k-meshes, the spin–orbit part in its multicollinear form, which we trust less, differed from the projected form's by a median of 21%, and had the other sign for 6. In the projected form, second variation came within 10% of self-consistent runs for 56 of the 58 of those that had both."}, "notes": ["In the calculated order, spins are opposed in all of the Cr–Mn pairs at 3.83 Å and in none of the Cr–Cr pairs at 5.41 Å. The real crystal's pattern can be another.", "The anisotropy is for 0 K, and includes the dipolar energy. We haven't tested the orbital moments against measurements.", "The remaining notes are on the crystal's structure and ground state.", "In our tests on oxides, the gap in r²SCAN with a U missed measured ones by 0.5 eV on average, and was about as often too wide as too narrow.", "r²SCAN+U can choose the wrong magnetic order, or give one to a crystal that really has none."], "caution": "Some of these results are doubtful; see the notes after them.", "structure": {"cell": {"a": 5.405, "b": 5.415, "c": 12.484}, "sites": [["Sr", "2a", 0, 0, 0], ["Sr", "2a", 0, 0, 0.2856], ["Sr", "2b", 0.5, 0, 0.4975], ["La", "2b", 0.5, 0, 0.7831], ["Mn", "2a", 0, 0, 0.6396], ["Cr", "2b", 0.5, 0, 0.1398], ["O", "2a", 0, 0, 0.4859], ["O", "2a", 0, 0, 0.8005], ["O", "2b", 0.5, 0, 0.3014], ["O", "2b", 0.5, 0, 0.9735], ["O", "8f", 0.2476, 0.2423, 0.6437]], "relaxed_in": "r²SCAN+U (U = 1.7 eV on Mn and 1 eV on Cr)", "starting_structure": "a calculated one from the Materials Project"}, "values": {"anisotropy_constant_MJ_per_m3": 0.012, "anisotropy_energy_meV_per_magnetic_atom": 0.0068, "easy_axis": "c", "hard_axis": "a", "direction_is_clear_of_the_known_error": false, "orbital_moments_μB": {"spins along c": {"Mn": -0.012, "Cr": -0.024}, "spins along b": {"Mn": -0.012, "Cr": -0.024}}}, "ground_state": {"method": "r²SCAN+U", "program": "dft", "energy_above_hull_meV_per_atom": 0, "magnetic_order": "ferrimagnetic", "kind_of_order_is_decided_in_this_method": false}, "notes_on_the_results": {"notes": ["Spin–orbit coupling is added to the collinear state by second variation. In r²SCAN the spin moments within atomic spheres are Mn 2.38, Cr −2.29 μB. This calculation leaves out the U, so its moments and gap differ from the ground state's. The magnetic atoms are taken to be those of Mn and Cr. Without spin–orbit coupling, and on a rough k-mesh, the gap is about 1.2 eV.", "The easiest direction comes out as c. Spins along b cost 0.0068 meV per magnetic atom more, and along a, the hardest, 0.0137. The barrier between the first two is K = 0.0119 MJ/m³, to within about 0.0016 from the k-points and their smearing. K is less than semilocal functionals usually miss by in an insulator, so which direction is easier isn't settled.", "In meV per magnetic atom, the energy along b less that along c is made of −0.0054 from spin–orbit coupling in second variation and +0.0122 from the dipolar fields between the atoms (without a sample's shape). Half the change in each element's spin–orbit energy is Sr −0.0015, La −0.0076, Mn +0.0041, Cr −0.0030, O +0.0029. That splits what two elements cause together equally between them, and would add up to the first part if second order were exact.", "Orbital moments are means over a site's atoms, projected on orthogonalised (Löwdin) atomic orbitals, in second variation, and positive where parallel to the atom's spin.", "The dipolar part is summed over the spin density of the run without spin–orbit coupling. It leaves out each atom's field on itself, taking an atom to be all the points that lie nearest to it. With touching spheres as the atoms, it would be +0.0152 meV per magnetic atom, in place of +0.0122.", "In its projected form, r²SCAN sees the spin density only along the direction that is being tested, so a tilt of the spins away from that direction has no exchange field.", "The finest k-mesh has 600 points, with a smearing of 0.05 eV. The directions are compared by their free energies at that smearing. The PAW data and the cutoff, of 594 eV, are the defaults of the DFT code."]}, "run_times": {"this_property": ["r²SCAN single point (14 atoms, 75 k-points, spin-polarised): 28 s on 4 vCPUs (Intel Xeon).", "NumPy and SciPy, dipolar sum over the spin density: 7 s on 4 vCPUs (Intel Xeon).", "r²SCAN single point with force-theorem magnetic anisotropy, continued from the converged state (14 atoms, 75 k-points, 600-point k-mesh for the non-self-consistent bands, spin-polarised): 3.7 min on 4 vCPUs (Intel Xeon).", "Together these used 17 vCPU-minutes."]}}